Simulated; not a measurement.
{"formula": "ZnGa2Se4", "space_group": "I-4", "property": "effective masses", "method": {"name": "r²SCAN without spin–orbit coupling or phonons, as the bare bands' conductivity masses, averaged over each edge's carriers at 300 K", "program": "The DFT code and BoltzTraP2 26.3.1", "known_error": "In our tests against HSE06 with spin–orbit coupling, r²SCAN's mean masses were 8% off for the electrons of 12 semiconductors and 13% off for the holes of nine, which were mostly too light."}, "notes": ["A carrier's mass is the harmonic mean over directions.", "The distance to the next band is the least at one k-point, among the states within 0.1 eV of the edge.", "Spin–orbit coupling splits a degenerate valence top, and can make the holes' density-of-states mass lighter.", "The remaining notes are on the crystal's structure and ground state.", "The gap in r²SCAN is typically 20 to 30% too narrow, by our tests."], "structure": {"cell": {"a": 5.565, "c": 10.942}, "sites": [["Zn", "2a", 0, 0, 0], ["Ga", "2b", 0, 0, 0.5], ["Ga", "2c", 0, 0.5, 0.25], ["Se", "8g", 0.2362, 0.2571, 0.6322]], "relaxed_in": "r²SCAN", "starting_structure": "a calculated one from the Materials Project"}, "values": {"electron_mass_mₑ": 0.18, "electron_masses_by_direction_mₑ": {"in the ab plane": 0.17, "along c": 0.21}, "electron_density_of_states_mass_mₑ": 0.17, "effective_density_of_conduction_states_at_300_K_per_cm3": 1.8e+18, "conduction_bottom_at": "Γ", "distance_to_the_next_conduction_band_eV": 1.09, "hole_mass_mₑ": 0.82, "hole_masses_by_direction_mₑ": {"in the ab plane": 0.83, "along c": 0.8}, "hole_density_of_states_mass_mₑ": 2.3, "effective_density_of_valence_states_at_300_K_per_cm3": 9e+19, "valence_top_at": "Γ", "distance_to_the_next_valence_band_eV": 0.0}, "ground_state": {"method": "r²SCAN", "program": "dft", "energy_above_hull_meV_per_atom": 0, "magnetic_order": "none"}, "notes_on_the_results": {"notes": ["Two bands meet at the valence top."]}, "run_times": {"this_property": ["r²SCAN single point with band energies, 2 runs (7 atoms, 4×4×4 k-mesh): 11 s (bands at 67 k-points) and 35 s (bands at 97 k-points) on 4 vCPUs (AMD EPYC).", "r²SCAN single point with band energies, 4 runs (7 atoms, 4×4×4 k-mesh): from 11 s (bands at 295 k-points) to 14 s (bands at 320 k-points) on 16 vCPUs (AMD EPYC), summing to 47 s.", "BoltzTraP2, band interpolation and Boltzmann transport (7 atoms, 4 bands, 690 irreducible k-points): 35 s on 4 vCPUs (Intel Xeon).", "Together these used 18 vCPU-minutes."]}}